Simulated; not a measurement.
{"formula": "MnCoSn4", "space_group": "I422", "property": "plasma frequency and Fermi velocity", "method": {"name": "r²SCAN", "program": "Our DFT code and BoltzTraP2 26.3.1", "known_error": "In our tests on 28 metals, its plasma frequencies missed the measured ones by 13% in the median and were mostly too high, most of all in the magnets Fe and FeSn, at 1.7 and 2.6 times the measured."}, "notes": ["BoltzTraP2 interpolated the bands from 576 irreducible k-points. The sums over the Fermi surface are at 300 K, without spin–orbit coupling. The plasma frequency is Drude's, unscreened. All electrons are taken to have one mean free path λ, which isn't calculated. Correlations that make electrons heavier are left out.", "These are the figures of the magnetic order that is given, and can change much with that order.", "The remaining notes are on the crystal's structure and ground state.", "r²SCAN puts the magnetic metals Cr, Fe and Co too low in energy beside many of their compounds, so one that has been made can seem unstable, most of all where that element is among its competing phases. r²SCAN puts grey tin, the reference for Sn, about 0.1 eV per atom too far below white tin, the metal (against the real difference in Mehl et al., arXiv:2010.07168). So a metal's formation energy can be about 0.1 eV too high for each Sn atom, as our fit to measured intermetallics also finds, with a wide scatter. That changes its energy above the hull only where elemental Sn is a competing phase.", "r²SCAN can give a metal moments that are too large, or that the real one lacks, and can choose the wrong order."], "values": {"plasma_frequency_eV": 2.16, "rms_fermi_velocity_1e5_m_per_s": 3.81, "resistivity_times_mean_free_path_1e-16_ohm_m2": 44.3, "lowest_plasma_frequency_eV": 1.77, "highest_plasma_frequency_eV": 2.33, "resistivity_times_mean_free_path_along_best_axis_1e-16_ohm_m2": 40.5, "resistivity_times_mean_free_path_along_worst_axis_1e-16_ohm_m2": 54.4}, "structure": {"cell": {"a": 6.593, "c": 5.366}, "sites": [["Mn", "2a", 0, 0, 0], ["Co", "2b", 0, 0, 0.5], ["Sn", "8j", 0.3383, 0.8383, 0.25]], "relaxed_in": "r²SCAN", "starting_structure": "a calculated one from the Materials Project"}, "ground_state": {"method": "r²SCAN", "program": "our DFT code", "energy_above_hull_meV_per_atom": 126, "magnetic_order": "antiferromagnetic"}, "repeats": [{"of": "a sum over the Fermi surface", "report": ["Fermi surface at 300 K, on the structure that our DFT code relaxed, by BoltzTraP2 on VASP's bands in r²SCAN without spin–orbit coupling.", "The plasma frequency is 2.35 eV in the ab plane and 1.79 along c, with a root mean square of 2.18. The root-mean-square velocity is 3.82 × 10⁵ m/s. On its own k-mesh and at 300 K, this sum has 0.24 states per eV and atom at the Fermi level.", "With one mean free path for all electrons, the resistivity times that path is 39.9 × 10⁻¹⁶ Ω m² in the ab plane and 52.9 along c, with a harmonic mean of 43.5.", "Each run chooses its own uniform k-mesh, which here has 6,664 points, so part of any difference from another run may be the mesh's."], "run_times": {"this_calculation": ["BoltzTraP2, band interpolation and Boltzmann transport, 4 runs (12 atoms): from 3 s (10 bands, 42 irreducible k-points) to 8 s (14 bands, 576 irreducible k-points) on 4 vCPUs (AMD EPYC), summing to 20 s."]}}], "notes_on_the_results": {"notes": ["The plasma frequency is 2.33 eV in the ab plane and 1.77 along c, with a root mean square of 2.16. On their own k-mesh, these sums have 0.24 states per eV and atom at the Fermi level.", "The resistivity times λ is 40.5 × 10⁻¹⁶ Ω m² in the ab plane and 54.4 along c, with a harmonic mean of 44.3."]}, "run_times": {"this_property": ["Our DFT code, r²SCAN single point with band energies, 7 runs (12 atoms, 384 k-points, spin-polarised): from 21 s (bands at 42 k-points) to 84 s (bands at 320 k-points) on 16 vCPUs (AMD EPYC), summing to 6.9 min.", "BoltzTraP2, band interpolation and Boltzmann transport, 4 runs (12 atoms): from 3 s (12 bands, 42 irreducible k-points) to 6 s (14 bands, 576 irreducible k-points) on 4 vCPUs (AMD EPYC), summing to 19 s.", "Together these used 1.9 vCPU-hours."]}}